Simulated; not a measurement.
{"formula": "RhSeCl", "space_group": "P3m1", "property": "orbital make-up of the electronic states", "method": {"name": "r²SCAN+rVV10, with Löwdin's projections of the states", "program": "our DFT code", "known_error": "In our tests on 61 crystals, our DFT code and VASP agreed within 0.05 eV on a centre and 1 point on a share nine times in ten, but another choice of orbitals often changes a share by 10 to 60% of itself, and typically moves a centre by 0.1 eV, or by 0.3 for an early metal's d and 0.7 for a metal's p."}, "notes": ["Our DFT code projects the states on free atoms' orbitals, made orthogonal by Löwdin's method, and our own script averages over energy, so counts and shares are approximate.", "A shell's centre is the mean energy of the middle 80% of its filled states, over all its element's atoms, and its marks are the means around their 10% and 90% points. Its count includes its share of the bonds, so a formally empty shell has one too.", "Energies are from the valence-band top, and states are counted down to −12 eV, or −17 for Se 4p and Cl 3p. A shell may have gaps between its marks, so its centre is a mean and needn't be a level. Weight in a distant band can pull a mark far out, and the centre too.", "The shares of the highest filled and the lowest empty state are means over any states that are degenerate with them. Those within 0.3 eV can differ, since a flatter band nearby can outweigh that state.", "The rest of the states lies in shells that aren't named, such as most elements' outer s, or in no orbital, as between the atoms. Most metals' empty p shells aren't projected on, so their neighbours' counts and shares take in part of that weight.", "These states are calculated without spin–orbit coupling, which would split Se 4p.", "The remaining notes are on the crystal's structure and ground state.", "In our tests on compounds of Rh, Ir, Pd, Pt or Au with oxygen or a halogen, the gap in r²SCAN+rVV10 was typically 30 to 50% narrower than HSE06's, which may itself be too wide."], "values": {"filled_shells": {"Rh 4d": {"electrons_per_atom": 7.9, "centre_eV": -2.19, "lower_mark_eV": -4.8, "upper_mark_eV": -0.5}, "Se 4p": {"electrons_per_atom": 4.1, "centre_eV": -3.32, "lower_mark_eV": -5.4, "upper_mark_eV": -0.8}, "Cl 3p": {"electrons_per_atom": 5.4, "centre_eV": -3.8, "lower_mark_eV": -5.4, "upper_mark_eV": -1.1}}, "shares_within_0.3_eV_of_the_valence_band_top_percent": {"Rh 4d": 50, "Se 4p": 30, "Cl 3p": 16, "the rest": 4}, "shares_within_0.3_eV_of_the_conduction_band_bottom_percent": {"Rh 4d": 51, "Se 4p": 35, "Cl 3p": 7, "the rest": 7}, "shares_of_the_highest_filled_state_percent": {"Rh 4d": 51, "Se 4p": 27, "Cl 3p": 18, "the rest": 4}, "shares_of_the_lowest_empty_state_percent": {"Rh 4d": 55, "Se 4p": 34, "Cl 3p": 6, "the rest": 5}}, "structure": {"cell": {"a": 3.501, "c": 5.836}, "sites": [["Rh", "1a", 0, 0, 0], ["Se", "1b", "1/3", "2/3", 0.2215], ["Cl", "1c", "2/3", "1/3", 0.7417]], "relaxed_in": "r²SCAN+rVV10", "starting_structure": "a calculated one from the Alexandria database"}, "ground_state": {"method": "r²SCAN+rVV10", "program": "our DFT code", "energy_above_hull_meV_per_atom": 0, "magnetic_order": "none"}, "notes_on_the_results": {"notes": ["The remaining notes are on the crystal's structure and ground state.", "The crystal's relaxation began in space group Cm with 3 atoms in the primitive cell, and ended within 0.03 Å of the higher symmetry of space group P3m1."]}, "run_times": {"this_property": ["Our DFT code, r²SCAN+rVV10 single point with density of states (3 atoms, 320 k-points, 3,240-point k-mesh for the density of states): 17 s on 4 vCPUs (AMD EPYC)."]}}